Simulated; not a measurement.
{"formula": "K2CaZn2O4", "space_group": "C2/m", "property": "spin–orbit splittings at the band edges", "method": {"name": "r²SCAN with spin–orbit coupling", "program": "dft", "known_error": "In our tests on 11 semiconductors with no atom heavier than tellurium, r²SCAN's split-off energies were typically 5% under the measured ones (in Carrier and Wei, arXiv:cond-mat/0403409), while its gaps are usually too narrow, and its spin splittings have had only one test against measurement (Sakano et al., arXiv:1205.3005)."}, "notes": ["The bands, and so the gap, were made self-consistent with spin–orbit coupling, with no atom moved.", "The crystal has an inversion, which with time reversal keeps every level twofold, so no band's spins are split.", "Coordinates of k are in the reciprocal axes of the conventional cell.", "The remaining notes are on the crystal's structure and ground state.", "The gap of an oxide of Zn, Cd, In or tetravalent Sn in r²SCAN is often half the real one."], "structure": {"cell": {"a": 13.278, "b": 3.435, "c": 6.432, "beta": 109.99}, "sites": [["K", "4i", 0.1219, 0, 0.5283], ["Ca", "2a", 0, 0, 0], ["Zn", "4i", 0.3293, 0, 0.0247], ["O", "4i", 0.2061, 0, 0.1505], ["O", "4i", 0.4732, 0, 0.2208]], "relaxed_in": "r²SCAN", "starting_structure": "a calculated one from the Alexandria database"}, "values": {"r²SCAN_gap_without_the_coupling_eV": 2.45, "r²SCAN_gap_with_the_coupling_eV": 2.45, "valence_top_at": "near k = (0.02, 0.15, 0)", "conduction_bottom_at": "Γ", "valence_spin_splitting_meV": 0, "valence_spin_splitting_coefficient_α_eV_Å": 0, "conduction_spin_splitting_meV": 0, "conduction_spin_splitting_coefficient_α_eV_Å": 0}, "ground_state": {"method": "r²SCAN", "program": "dft", "energy_above_hull_meV_per_atom": 49, "magnetic_order": "none"}, "notes_on_the_results": {"notes": ["Without the coupling, neither edge is a threefold level that lies clear of the other bands, so no split-off energy is given."]}, "run_times": {"this_property": ["r²SCAN+SOC single point with band energies (9 atoms, 80 k-points, with a search for the band edges over many further k-points): 23 s on 16 vCPUs (Intel Xeon)."]}}